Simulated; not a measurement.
{"formula": "SrBi2Ta2O9", "space_group": "Aea2", "property": "point defect", "of": {"defect": "O vacancy", "site": ["O", "4a", 0, 0, 0.4866]}, "method": {"name": "r²SCAN supercell at one k-point, searched from several starting structures in PBEsol, corrected for its size, and set against HSE06's band edges", "program": "VASP 6.6.1, with our DFT code for the band edges and the permittivity, and pydefect 0.10.1 for the correction", "known_error": "Seven anion vacancies' levels were 0.6 eV from measured ones on average; formation energies were 0.5 eV off for Schottky and Frenkel pairs, nearly all in halides, and a like calculation of neutral oxygen vacancies was 0.8 eV off."}, "notes": ["In such a compound of Bi and Ta, HSE06's gap may be too wide as well as too narrow, and the levels' depths err with it. The edges' error also passes into the formation energies of charged states, and of those with a shallow or localised carrier."], "caution": "Some of these results are doubtful; see the notes after them.", "structure": {"cell": {"a": 5.554, "b": 25.159, "c": 5.585}, "sites": [["Sr", "4a", 0, 0, 0], ["Bi", "8b", 0.0064, 0.2003, 0.1081], ["Ta", "8b", 0.0004, 0.0833, 0.5016], ["O", "4a", 0, 0, 0.4866], ["O", "8b", 0.0113, 0.158, 0.477], ["O", "8b", 0.2385, 0.424, 0.7305], ["O", "8b", 0.2406, 0.0744, 0.7507], ["O", "8b", 0.2455, 0.2501, 0.8035]], "relaxed_in": "r²SCAN", "starting_structure": "a calculated one from the Alexandria database"}, "values": {"host_band_gap_eV": 3.7, "stable_charges": [2, 1, 0], "further_charges_may_be_stable": true, "transition_levels": [{"charges": "+2/+1", "above_valence_band_eV": 3.69, "below_conduction_band_eV": 0.01, "kind": "shallow donor"}, {"charges": "+1/0", "above_valence_band_eV": 3.7, "below_conduction_band_eV": 0.0, "kind": "shallow donor"}], "formation_energy_with_fermi_level_at_valence_band_top_eV": {"+2": -4.03, "+1": -0.34, "0": 3.36}, "formation_energy_with_fermi_level_in_mid_gap_eV": -0.33, "growth_for_these_energies": {"favours_the_defect": "most", "chemical_potentials_from_elements_at_0_K_eV": {"O": -2.23}, "in_equilibrium_with": ["elemental Bi", "solid SrTa₂O₆ from the Materials Project"]}, "opposite_growth": {"chemical_potentials_from_elements_at_0_K_eV": {"O": -1.1}, "in_equilibrium_with": ["O₂ gas at 1000 K and 1 bar"], "adds_to_formation_energy_eV": 1.13}}, "ground_state": {"method": "r²SCAN", "program": "our DFT code", "energy_above_hull_meV_per_atom": 5, "magnetic_order": "none"}, "notes_on_the_results": {"notes": ["By its imaginary polar vibration the perfect crystal would distort at 0 K, and these numbers are for the undistorted form.", "Charges from +2 to 0 were calculated, in a supercell of 112 atoms whose images lie 11.2 Å apart. There, at one mean-value k-point, away from Γ, VASP relaxed eight defect structures with PBEsol, and then, with r²SCAN, the best at each charge that the defect held. A relaxation stops, often at its first step in the second functional, once it is predicted to gain under 4 meV more in the first or 8 meV in the second, and that gain is counted. One that runs out of steps may have up to 50 meV left. The size correction (after Kumagai and Oba) uses a static permittivity taken as 43 to 94 by axis. In our DFT code's perturbation theory with r²SCAN a polar vibration is imaginary, at 49i cm⁻¹, so the crystal has no static permittivity of its own, and that vibration is taken as real and very soft. Of two sites it is on the one that is lowest at a charge of +2, by 0.24 eV in PBEsol. Its other charges were started only there, and on another site its levels may differ. Of the five sites that O has, only three were calculated.", "Aligned by the mean electrostatic potential, HSE06's valence-band top lies 0.61 eV below r²SCAN's, and its conduction-band bottom 0.25 eV above r²SCAN's, whose gap is 2.83 eV with the supercell's settings. These values leave out spin–orbit coupling, which narrows the ground state's gap by 0.02 eV. Unless it is said below, a deep level stays put while those edges move, so its depth changes by that edge's shift.", "The level (+2/+1) is shallow: no deeper state of its electron was found by a search that began in PBEsol, and a hydrogen-like model with a calculated band mass of 0.5 free-electron masses binds it by under 0.01 eV. The level (+1/0) is shallow: no deeper state of its electron was found by a search that began in PBEsol, and a hydrogen-like model with a calculated band mass of 0.5 free-electron masses binds it by under 0.01 eV.", "At a charge of +2, its 2 nearest Ta (at first 2.10 Å away) move about 0.15 Å outwards.", "It didn't settle on every site, so a lower one may have been missed. No run was made at a negative charge, since the search stops where PBEsol shows no level of the defect's own for more electrons, so such a state isn't ruled out.", "O₂ is taken as no richer than at 1000 K and 1 bar, and all else is at 0 K. With the Fermi level less than 2.01 eV above the valence-band top its energy is below zero, so it would form until it had pushed the Fermi level back.", "The remaining notes are on the crystal's structure and ground state.", "The crystal lies 5 meV per atom above another structure of this formula, a measured one (COD 1525918) in space group Cmc2_1.", "Without spin–orbit coupling, a wide gap in r²SCAN of an oxide of Bi is typically within about 10% of the measured edge of absorption."]}, "run_times": {"this_property": ["Our DFT code, r²SCAN single point (28 atoms, 32 k-points): 18 s on 4 vCPUs (AMD EPYC).", "Our DFT code, r²SCAN single point (28 atoms, 100 k-points): 15 s on 16 vCPUs (AMD EPYC).", "Our DFT code, HSE06 single point with band energies (28 atoms, 32 k-points, bands at 1 k-point): 52 min on 16 vCPUs (AMD EPYC).", "Our DFT code, r²SCAN single point with band energies (28 atoms, 60 k-points, bands at 4 k-points): 37 s on 4 vCPUs (AMD EPYC).", "Our DFT code, r²SCAN DFPT Γ-point phonons, permittivity and Born charges with their ground state (28 atoms, 48 k-points, further k-points of its own for the field's response): 2.6 min on 16 vCPUs (AMD EPYC).", "pydefect, finite-size charge corrections, 7 runs: 2 to 4 s each on 4 vCPUs (AMD EPYC), summing to 20 s.", "Its runs, timed or not, include those on the perfect crystal, and any on an element, but not those behind its hull of competing phases."]}}